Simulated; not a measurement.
{"formula": "Ti3Fe4Al", "space_group": "P4/mmm", "property": "Bader charges", "method": {"name": "r²SCAN, with Bader's analysis of the density", "program": "our DFT code", "known_error": "In our tests on over 100 crystals, our DFT code's and VASP's mean charges of an element differed by 0.01 e in the median, and by about 0.3 e at most, in perchlorates, where our DFT code's match a calculation with all the electrons."}, "notes": ["Sites are numbered by element in the order of the structure's list, and are given only where an element's atoms differ by 0.05 e or more.", "A Bader charge is not an oxidation state: in a salt it's usually smaller, and in an alloy it also counts how the atoms share the space.", "Our own script averages the atoms' charges, and gives any maximum of the density on a bond between two like atoms of a non-metal or metalloid to those atoms.", "Electrons between the atoms, as in an electride, count as an atom's unless the density has a maximum there.", "The remaining notes are on the crystal's structure and ground state.", "r²SCAN puts the magnetic metals Cr, Fe and Co too low in energy beside many of their compounds, so one that has been made can seem unstable, most of all where that element is among its competing phases."], "values": {"mean_charges_e": {"Ti": 1.29, "Fe": -1.39, "Al": 1.71}, "charges_of_unlike_sites_e": {"Fe1": -1.23, "Fe2": -1.56}, "mean_basin_volumes_Å3": {"Ti": 9.2, "Fe": 16.2, "Al": 6.3}}, "structure": {"cell": {"a": 2.919, "c": 11.601}, "sites": [["Ti", "1a", 0, 0, 0], ["Ti", "2g", 0, 0, 0.2564], ["Fe", "2h", 0.5, 0.5, 0.1252], ["Fe", "2h", 0.5, 0.5, 0.3755], ["Al", "1b", 0, 0, 0.5]], "relaxed_in": "r²SCAN", "starting_structure": "a calculated one from the Alexandria database"}, "ground_state": {"method": "r²SCAN", "program": "our DFT code", "energy_above_hull_meV_per_atom": 68, "magnetic_order": "none"}, "run_times": {"this_property": ["Our DFT code, r²SCAN single point with Bader charges (8 atoms, 864 k-points): 20 s on 4 vCPUs (AMD EPYC)."]}}